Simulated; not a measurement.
{"formula": "TiBe12", "space_group": "I4/mmm", "property": "formation and cohesive energy", "units": {"formation energy": "eV per atom", "cohesive energy": "eV per atom"}, "notes": ["These energies are for 0 K, without zero-point motion, and without spin–orbit coupling unless their method names it.", "The starting structure is a calculated one from the Materials Project, with 13 atoms in the primitive cell.", "Each ground state has the lowest of a few collinear magnetic orders, which needn't be the real crystal's.", "A method without structure_from relaxed the crystal itself. Its time sums all of its runs on this crystal, with any search of magnetic orders. A method with structure_from starts from that ground state, whose runs its time leaves out, and so does one with relaxed_again_from, which then relaxes the crystal by its own method. Runs on elements and free atoms, which many crystals share, are mostly left out too. Machines differ, so like runs' times can differ severalfold. K-points are counted before symmetry."], "calculated": {"the local density approximation": [{"method": "LDA", "program": "our DFT code", "notes": ["Its PAW files were made for PBE, and in tests two programs' LDA formation energies typically differed by 0.01 eV per atom, and by 0.02 in oxides."], "values": {"formation energy": -0.144}, "magnetic_order": "none", "vCPU_hours": 0.23, "longest_run": "Our DFT code, LDA single point with band energies (13 atoms, 500 k-points, bands at 195 k-points): 33 s on 4 vCPUs (Intel Xeon)"}], "GGAs": [{"method": "AM05", "program": "VASP 6.6.1", "values": {"formation energy": -0.142}, "magnetic_order": "none"}, {"method": "BLYP", "program": "our DFT code", "values": {"formation energy": -0.145}, "magnetic_order": "none", "vCPU_hours": 0.19, "longest_run": "Our DFT code, BLYP single point (13 atoms, 320 k-points, spin-polarised, light settings): 25 s on 4 vCPUs (Intel Xeon)"}, {"method": "PBE", "program": "our DFT code", "values": {"formation energy": -0.144}, "magnetic_order": "none", "vCPU_hours": 0.22, "longest_run": "Our DFT code, PBE single point with band energies (13 atoms, 384 k-points, bands at 195 k-points): 41 s on 4 vCPUs (Intel Xeon)"}, {"method": "PBEsol", "program": "our DFT code", "values": {"formation energy": -0.144}, "magnetic_order": "none", "vCPU_hours": 0.22, "longest_run": "Our DFT code, PBEsol single point with band energies (13 atoms, 384 k-points, bands at 195 k-points): 38 s on 4 vCPUs (Intel Xeon)"}, {"method": "revPBE", "program": "our DFT code", "values": {"formation energy": -0.143}, "magnetic_order": "none", "vCPU_hours": 0.17, "longest_run": "Our DFT code, revPBE single point with band energies (13 atoms, 384 k-points, bands at 195 k-points): 46 s on 4 vCPUs (Intel Xeon)"}, {"method": "RPBE", "program": "our DFT code", "values": {"formation energy": -0.143}, "magnetic_order": "none", "vCPU_hours": 0.21, "longest_run": "Our DFT code, RPBE relaxation (13 atoms, 360 k-points, 6 steps): 33 s on 4 vCPUs (Intel Xeon)"}], "GGAs with dispersion forces": [{"method": "BEEF-vdW", "program": "VASP 6.6.1", "values": {"formation energy": -0.144}, "magnetic_order": "none"}, {"method": "optB86b-vdW", "program": "VASP 6.6.1", "values": {"formation energy": -0.145}, "magnetic_order": "none"}, {"method": "optB88-vdW", "program": "VASP 6.6.1", "values": {"formation energy": -0.146}, "magnetic_order": "none"}, {"method": "PBE+D3", "program": "our DFT code", "values": {"formation energy": -0.147}, "magnetic_order": "none", "vCPU_hours": 0.23, "longest_run": "Our DFT code, PBE+D3 relaxation (13 atoms, 360 k-points, 6 steps): 31 s on 4 vCPUs (Intel Xeon)"}, {"method": "rev-vdW-DF2", "program": "VASP 6.6.1", "values": {"formation energy": -0.145}, "magnetic_order": "none"}, {"method": "revPBE+D3", "program": "our DFT code", "values": {"formation energy": -0.149}, "magnetic_order": "none", "vCPU_hours": 0.24, "longest_run": "Our DFT code, revPBE+D3 single point with band energies (13 atoms, 500 k-points, bands at 195 k-points): 26 s on 4 vCPUs (Intel Xeon)"}, {"method": "rVV10", "program": "VASP 6.6.1", "values": {"formation energy": -0.144}, "magnetic_order": "none"}, {"method": "vdW-DF-cx", "program": "VASP 6.6.1", "values": {"formation energy": -0.143}, "magnetic_order": "none"}, {"method": "vdW-DF2", "program": "VASP 6.6.1", "values": {"formation energy": -0.145}, "magnetic_order": "none"}, {"method": "vdW-DF3-opt2", "program": "VASP 6.6.1", "values": {"formation energy": -0.147}, "magnetic_order": "none"}], "meta-GGAs": [{"method": "LAK", "program": "VASP 6.6.1", "values": {"formation energy": -0.149}, "magnetic_order": "none", "notes_on_the_results": {"notes": ["Its formation energy is from ω-Ti (space group P6/mmm, ferrimagnetic in LAK, unlike the real metal; LAK puts this form 16 meV per atom lower than hcp Ti) and hcp Be (space group P6_3/mmc)."]}}, {"method": "MS2", "program": "VASP 6.6.1", "values": {"formation energy": -0.128}, "magnetic_order": "none"}, {"method": "OFR2", "program": "VASP 6.6.1", "notes": ["In our tests this functional took one or more elements, which it isn't run on, to energies that seem too low by over 0.1 eV per atom. A compound could do the same."], "values": {"formation energy": -0.152}, "magnetic_order": "none"}, {"method": "revTPSS", "program": "VASP 6.6.1", "notes": ["In our tests this functional took one or more elements, which it isn't run on, to energies that seem too low by over 0.1 eV per atom. A compound could do the same."], "values": {"formation energy": -0.147}, "magnetic_order": "none"}, {"method": "r²SCAN", "program": "our DFT code", "values": {"formation energy": -0.156, "cohesive energy": 4.02}, "magnetic_order": "none", "vCPU_hours": 0.27, "longest_run": "Our DFT code, r²SCAN single point (13 atoms, 768 k-points): 12 s on 4 vCPUs (AMD EPYC)", "notes_on_the_results": {"notes": ["Its formation energy is from ω-Ti (space group P6/mmm, lower in r²SCAN than its usual form) and hcp Be (space group P6_3/mmc)."]}}, {"method": "r²SCAN", "program": "VASP 6.6.1", "values": {"formation energy": -0.155, "cohesive energy": 4.02}, "magnetic_order": "none", "notes_on_the_results": {"notes": ["Its formation energy is from ω-Ti (space group P6/mmm, lower in r²SCAN than its usual form) and hcp Be (space group P6_3/mmc)."]}}, {"method": "r²SCAN+D3", "program": "our DFT code", "values": {"formation energy": -0.157}, "magnetic_order": "none", "vCPU_hours": 0.33, "longest_run": "Our DFT code, r²SCAN+D3 single point (13 atoms, 320 k-points, spin-polarised, light settings): 29 s on 4 vCPUs (Intel Xeon)"}, {"method": "r²SCAN+D4", "program": "our DFT code", "values": {"formation energy": -0.156}, "magnetic_order": "none", "vCPU_hours": 0.29, "longest_run": "Our DFT code, r²SCAN+D4 single point (13 atoms, 768 k-points): 35 s on 4 vCPUs (Intel Xeon)"}, {"method": "r²SCAN+rVV10", "program": "our DFT code", "values": {"formation energy": -0.156, "cohesive energy": 4.12}, "magnetic_order": "none", "vCPU_hours": 0.32, "longest_run": "Our DFT code, r²SCAN+rVV10 single point (13 atoms, 768 k-points): 34 s on 4 vCPUs (Intel Xeon)", "notes_on_the_results": {"notes": ["Its formation energy is from ω-Ti (space group P6/mmm, lower in r²SCAN+rVV10 than its usual form) and hcp Be (space group P6_3/mmc)."]}}, {"method": "SCAN", "program": "VASP 6.6.1", "values": {"formation energy": -0.134}, "magnetic_order": "ferromagnetic, undecided", "notes_on_the_results": {"notes": ["Its formation energy is from ω-Ti (space group P6/mmm, ferrimagnetic in SCAN, unlike the real metal; SCAN puts this form 27 meV per atom lower than hcp Ti) and hcp Be (space group P6_3/mmc)."]}}], "hybrid functionals": [{"method": "B3LYP", "program": "our DFT code", "values": {}, "magnetic_order": "none", "vCPU_hours": 2.1, "longest_run": "Our DFT code, B3LYP single point (13 atoms, 6×6×6 k-mesh, spin-polarised): 2.7 min on 16 vCPUs (Intel Xeon)"}, {"method": "HSE06", "program": "our DFT code", "values": {"formation energy": -0.15}, "magnetic_order": "none", "vCPU_hours": 1.5, "longest_run": "Our DFT code, HSE06 single point (13 atoms, 6×6×6 k-mesh, spin-polarised): 2.0 min on 16 vCPUs (Intel Xeon)", "notes_on_the_results": {"notes": ["Its formation energy is from ω-Ti (space group P6/mmm, ferrimagnetic in the lowest state that our search found in HSE06, unlike the real metal; HSE06 puts this form 38 meV per atom lower than hcp Ti) and hcp Be (space group P6_3/mmc)."]}}, {"method": "HSE06+D3", "program": "our DFT code", "values": {"formation energy": -0.156}, "magnetic_order": "none", "vCPU_hours": 1.6, "longest_run": "Our DFT code, HSE06+D3 relaxation (13 atoms, 6×6×6 k-mesh, 6 steps): 3.0 min on 16 vCPUs (AMD EPYC)", "notes_on_the_results": {"notes": ["Its formation energy is from ω-Ti (space group P6/mmm, ferrimagnetic in the lowest state that our search found in HSE06+D3, unlike the real metal; HSE06+D3 puts this form 37 meV per atom lower than hcp Ti) and hcp Be (space group P6_3/mmc)."]}}, {"method": "HSEsol", "program": "our DFT code", "values": {"formation energy": -0.151}, "magnetic_order": "none", "vCPU_hours": 1.4, "longest_run": "Our DFT code, HSEsol single point (13 atoms, 6×6×6 k-mesh, spin-polarised): 1.8 min on 16 vCPUs (Intel Xeon)", "notes_on_the_results": {"notes": ["Its formation energy is from ω-Ti (space group P6/mmm, ferrimagnetic in the lowest state that our search found in HSEsol, unlike the real metal; HSEsol puts this form 27 meV per atom lower than hcp Ti) and hcp Be (space group P6_3/mmc)."]}}, {"method": "PBE0", "program": "our DFT code", "values": {}, "magnetic_order": "none", "vCPU_hours": 1.9, "longest_run": "Our DFT code, PBE0 single point (13 atoms, 6×6×6 k-mesh, spin-polarised): 2.1 min on 16 vCPUs (AMD EPYC)"}, {"method": "r²SCAN0", "program": "our DFT code", "values": {}, "magnetic_order": "none", "vCPU_hours": 2.3, "longest_run": "Our DFT code, r²SCAN0 relaxation (13 atoms, 6×6×6 k-mesh, 5 steps): 2.9 min on 16 vCPUs (AMD EPYC)"}, {"method": "r²SCANh", "program": "our DFT code", "values": {}, "magnetic_order": "none", "vCPU_hours": 1.1, "longest_run": "Our DFT code, r²SCANh single point (13 atoms, 6×6×6 k-mesh, spin-polarised): 63 s on 16 vCPUs (AMD EPYC)"}]}}